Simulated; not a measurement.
{"formula": "Rb2TlNp2O7", "space_group": "P-1", "property": "electric field gradients and quadrupole couplings", "method": {"name": "r²SCAN+U (U = 1 eV on Np)", "program": "dft", "known_error": "In our tests on 74 crystals, none a known magnet or with a U, 83 quadrupole couplings lay typically 10% from the measured ones, but small ones can be far off, and in four salts with nearly degenerate d orbitals Fe's Mössbauer splittings were mostly 1.6 to 3 times too large."}, "notes": ["The gradients are for atoms at rest. Vzz is the tensor's principal value of largest size. A coupling is the size of eQVzz/h, for the isotope's tabulated quadrupole moment Q (Stone, IAEA, INDC(NDS)-0833, 2021). A site's number counts its element's sites in the structure's order.", "Spin–orbit coupling is left out, which can move the gradients at and beside Tl and Np. In our tests it moved some heavy elements' by next to nothing, and Bi's in Bi₂Se₃ by over half.", "We haven't compared a gradient at Tl with measurement, so the known error doesn't cover it.", "The gradients are those of the magnetic state, whose order, uneven filling of the orbitals or slight distortion can give a site a gradient or an asymmetry that the structure's symmetry forbids. Where it makes a site's atoms differ, the largest is given. An NQR line leaves out the hyperfine field of that order, which would split it.", "The remaining notes are on the crystal's structure and ground state.", "The ground state's moments on neptunium are the spins alone, without the orbital moments that spin–orbit coupling brings. The real moments on neptunium, and their order, may be quite different, or they may vanish.", "With spin–orbit coupling a gap in r²SCAN+U is usually too narrow, so it needn't be nearer the real one than the gap without.", "r²SCAN+U can choose the wrong magnetic order, or give one to a crystal that really has none.", "With a U, an order of the f orbitals can distort a crystal far more than it really does."], "caution": "Some of these results are doubtful; see the notes after them.", "values": {"sites": {"Rb1": {"Vzz_1e21_V_per_m2": 1.47, "asymmetry": 0.33, "Vzz_axis": "along b (towards a neighbouring O)", "isotope": "87Rb", "quadrupole_coupling_size_MHz": 4.74, "highest_NQR_line_MHz": 2.41}, "Rb2": {"Vzz_1e21_V_per_m2": 2.27, "asymmetry": 0.92, "Vzz_axis": "along a (towards a neighbouring O)", "isotope": "87Rb", "quadrupole_coupling_size_MHz": 7.31, "highest_NQR_line_MHz": 4.14}, "Tl": {"Vzz_1e21_V_per_m2": -1.54, "asymmetry": 0.13}, "Np1": {"Vzz_1e21_V_per_m2": null}, "Np2": {"Vzz_1e21_V_per_m2": null}, "O1": {"Vzz_1e21_V_per_m2": 2.22, "asymmetry": 0.06, "isotope": "17O", "quadrupole_coupling_size_MHz": 1.37, "highest_NQR_line_MHz": 0.412}, "O2": {"Vzz_1e21_V_per_m2": 2.99, "asymmetry": 0.25, "isotope": "17O", "quadrupole_coupling_size_MHz": 1.85, "highest_NQR_line_MHz": 0.548}, "O3": {"Vzz_1e21_V_per_m2": 3.02, "asymmetry": 0.31, "isotope": "17O", "quadrupole_coupling_size_MHz": 1.87, "highest_NQR_line_MHz": 0.551}, "O4": {"Vzz_1e21_V_per_m2": 4.12, "asymmetry": 0.02, "isotope": "17O", "quadrupole_coupling_size_MHz": 2.55, "highest_NQR_line_MHz": 0.766}, "O5": {"Vzz_1e21_V_per_m2": 3.02, "asymmetry": 0.28, "isotope": "17O", "quadrupole_coupling_size_MHz": 1.87, "highest_NQR_line_MHz": 0.551}, "O6": {"Vzz_1e21_V_per_m2": 3.03, "asymmetry": 0.32, "isotope": "17O", "quadrupole_coupling_size_MHz": 1.87, "highest_NQR_line_MHz": 0.551}, "O7": {"Vzz_1e21_V_per_m2": 1.7, "asymmetry": 0.06, "isotope": "17O", "quadrupole_coupling_size_MHz": 1.05, "highest_NQR_line_MHz": 0.316}}}, "structure": {"cell": {"a": 6.139, "b": 6.144, "c": 11.686, "alpha": 89.85, "beta": 74.94, "gamma": 89.98}, "sites": [["Rb", "2i", 0.0595, 0.25, 0.3804], ["Rb", "2i", 0.4404, 0.2495, 0.6193], ["Tl", "2i", 0.2505, 0.2505, 0.0001], ["Np", "2i", 0.1554, 0.7505, 0.188], ["Np", "2i", 0.3468, 0.7494, 0.8075], ["O", "2i", 0.0687, 0.7526, 0.3572], ["O", "2i", 0.1069, 0.9876, 0.8096], ["O", "2i", 0.1078, 0.512, 0.8099], ["O", "2i", 0.2466, 0.7484, 0.0102], ["O", "2i", 0.4152, 0.4892, 0.1898], ["O", "2i", 0.4163, 0.0134, 0.19], ["O", "2i", 0.434, 0.7493, 0.6334]], "relaxed_in": "r²SCAN+U (U = 1 eV on Np)", "starting_structure": "a calculated one from the Alexandria database"}, "ground_state": {"method": "r²SCAN+U", "program": "dft", "energy_above_hull_meV_per_atom": 42, "magnetic_order": "antiferromagnetic"}, "notes_on_the_results": {"notes": ["In 10²¹ V/m², Vzz comes out as +16.1 (asymmetry 0.19) at Np1 and +18.4 (asymmetry 0.07) at Np2. That isn't given as a value, since the f shell may be partly filled, and this calculation can't be relied on for which of its orbitals are filled.", "Where the asymmetry is near 1, Vzz's sign and axis say little.", "The remaining notes are on the crystal's structure and ground state.", "The crystal's structure is within 0.1 Å of space group Cmcm.", "The crystal's relaxation began in space group I4/mmm with 12 atoms in the primitive cell, and didn't keep that symmetry.", "The electrons with a U may settle in several states, and this is the lowest that a search found in this cell."]}, "run_times": {"this_property": ["r²SCAN+U single point with electric field gradients (24 atoms, 96 k-points, spin-polarised): 4.1 min on 16 vCPUs (Intel Xeon)."]}}